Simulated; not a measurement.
{"formula": "ZrTa2Nb", "space_group": "P4/mmm", "property": "plasma frequency and Fermi velocity", "method": {"name": "r²SCAN", "program": "The DFT code and BoltzTraP2 26.3.1", "known_error": "In our tests on 28 metals, its plasma frequencies missed the measured ones by 13% in the median and were mostly too high, most of all in the magnets Fe and FeSn, at 1.7 and 2.6 times the measured."}, "notes": ["BoltzTraP2 interpolated the bands from 600 irreducible k-points. The sums over the Fermi surface are at 300 K, without spin–orbit coupling. The plasma frequency is Drude's, unscreened. All electrons are taken to have one mean free path λ, which isn't calculated. Correlations that make electrons heavier are left out."], "values": {"plasma_frequency_eV": 6.41, "rms_fermi_velocity_1e5_m_per_s": 4.68, "resistivity_times_mean_free_path_1e-16_ohm_m2": 5.96, "lowest_plasma_frequency_eV": 5.51, "highest_plasma_frequency_eV": 6.82, "resistivity_times_mean_free_path_along_best_axis_1e-16_ohm_m2": 5.14, "resistivity_times_mean_free_path_along_worst_axis_1e-16_ohm_m2": 8.77}, "structure": {"cell": {"a": 3.338, "c": 6.935}, "sites": [["Zr", "1a", 0, 0, 0], ["Ta", "2h", 0.5, 0.5, 0.277], ["Nb", "1b", 0, 0, 0.5]], "relaxed_in": "r²SCAN", "starting_structure": "a calculated one from the Alexandria database"}, "ground_state": {"method": "r²SCAN", "program": "dft", "energy_above_hull_meV_per_atom": 98, "magnetic_order": "none"}, "notes_on_the_results": {"notes": ["The plasma frequency is 6.82 eV in the ab plane and 5.51 along c, with a root mean square of 6.41. On their own k-mesh, these sums have 1.39 states per eV and atom at the Fermi level.", "The resistivity times λ is 5.14 × 10⁻¹⁶ Ω m² in the ab plane and 8.77 along c, with a harmonic mean of 5.96."]}, "run_times": {"this_property": ["r²SCAN single point with band energies, 5 runs (4 atoms, 576 k-points): from 6 s (bands at 105 k-points) to 9 s (bands at 600 k-points) on 4 vCPUs (AMD EPYC), summing to 39 s.", "BoltzTraP2, band interpolation and Boltzmann transport, 3 runs (4 atoms, 6 bands): from 8 s (105 irreducible k-points) to 11 s (600 irreducible k-points) on 4 vCPUs (AMD EPYC), summing to 28 s.", "Together these used 4.5 vCPU-minutes."]}}